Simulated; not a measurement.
{"material": "amorphous La₀.₈Mg₀.₂O₁.₄ on Ga₂AsSb", "family": "amorphous insulators on silicon, germanium and other cubic channels", "design": {"channel": "Ga2AsSb", "host": "La", "guest": "Mg", "share": 0.2, "nitrogen": 0}, "what": "one periodic stack of amorphous La₀.₈Mg₀.₂O₁.₄ and Ga₂AsSb(001), with two interfaces", "formula": "Ga48La44Mg11As20O89Sb20", "method": "A stack is periodic, with two abrupt interfaces on Ga₂AsSb(001), and has no native oxide, interlayer, hydrogen or fixed charge. Both of the channel's faces end in Ga. The insulator has just enough extra anions to take the electrons of the faces' cut bonds. The channel is an unstrained, ordered cell of eight atoms, and not a random alloy. The insulator was melted and quenched between the faces by the learned potential PET-MAD, with every mass set to 25 u, under restraints that keep the channel whole, its back bonds free of anions, the anions apart and the film unpolarised. Then r²SCAN relaxed it for up to about eight steps at one k-point, with the channel's inner planes held, and lined up the two sides by the potentials at their atoms. The insulator's edges are medians over 6 cells of the glass alone, which PET-MAD quenched and r²SCAN relaxed. They are from PBE0 with 1/ε∞ of exact exchange, in one snapshot of PET-MAD's zero-point and 300 K vibrations. The channel's edges are HSE06's at r²SCAN's lattice, with the valence edge raised as spin–orbit coupling raises r²SCAN's. The code is our DFT code, but for the channel's lattice and spin–orbit shift and the glass's ε∞, which are VASP's.", "check_against_measurements": {"summary": "This method failed its check, against internal photoemission from one group on 12 channels and photoemission from seven groups on silicon. Between channels, a change in the insulator's conduction edge over the channel's valence edge was 0.68 eV off (root mean square), where 0.5 was allowed and predicting no change gives 0.70. A change of insulator was 0.69 eV off for electrons, against 0.64, and 0.87 for holes, against 0.92. Without silica, both were about twice as far off as predicting no change. Against internal photoemission, the conduction edges of insulators other than silica lay 0.5 eV too low on silicon, on average, and 0.5 eV too high on germanium. Barriers for holes were 0.7 eV too high on average, and Al₂O₃'s and HfO₂'s on silicon 0.9 to 2.3 eV too high. Nine of the alloy channels weren't compared, SiGe among them. The channel's gap, which the barrier for electrons subtracts, is unchecked, as are the density, the permittivity and the bonds.", "properties": {}}, "caveats": ["The potential feels no long-range field, and it sets where the ions near the interface end up, and so the interface's dipole. Melting eight pairs again in r²SCAN moved their mean barriers by up to 0.7 eV, and the standard errors leave that out.", "A stack has a gap if r²SCAN gives it over 0.3 eV at its one k-point. The others are averaged in, and the mean is unsound if they are the majority.", "By our own rule, a cell is partly crystallised if its cations' strongest Bragg peak is over half a perfect crystal's. Glassy ones have 0.15 to 0.4 of it, and some lie between.", "The hybrid's gaps of these glasses can miss those of real films by about 2 eV either way. Silica's is 9.9 eV against a measured 8.9 (Afanas'ev and Stesmans, 2000)."], "this_stack": {"electron_barrier_ev": 2.577, "hole_barrier_ev": 2.21, "r2scan_gap_at_one_k_point_ev": 1.279}, "mean_of_all_stacks": {"electron_barrier_ev": 2.457, "hole_barrier_ev": 2.331, "percent_with_a_gap": 80.0}, "partly_crystallised": false, "strongest_bragg_peak_of_the_cations": 0.332, "mean_atom_of_the_channel_faces": {"bonds_to_insulator_anions": 2.0, "bonds_to_insulator_cations": 0.188, "bonds_along_the_face": 0.0, "share_with_under_four_bonds": 0.0}, "largest_force_left_ev_angstrom": 0.043, "quench_ps": 13.8, "structure_from_learned_potential": {"lattice_angstrom": [[11.814, 0.0, 0.0], [0.0, 11.814, 0.0], [0.0, 0.0, 34.065]], "sites_fractional": [["Ga", 0.9897, 0.9748, 0.4393], ["Ga", 0.2662, 0.2828, 0.4384], ["Ga", 0.0344, 0.4797, 0.4331], ["Ga", 0.2053, 0.7185, 0.4321], ["Ga", 0.516, 0.0043, 0.4397], ["Ga", 0.7043, 0.2183, 0.4394], ["Ga", 0.4848, 0.4559, 0.4309], ["Ga", 0.7883, 0.7829, 0.4302], ["As", 0.1387, 0.3678, 0.3866], ["Sb", 0.3688, 0.1191, 0.3966], ["As", 0.1162, 0.8682, 0.392], ["Sb", 0.3775, 0.6232, 0.3918], ["As", 0.6211, 0.359, 0.3887], ["Sb", 0.872, 0.1243, 0.3967], ["As", 0.6325, 0.8794, 0.3922], ["Sb", 0.8834, 0.6133, 0.3913], ["Ga", 0.0067, 0.2461, 0.3479], ["Ga", 0.2391, 0.9984, 0.3491], ["Ga", 0.0076, 0.7465, 0.3463], ["Ga", 0.2437, 0.5027, 0.3454], ["Ga", 0.4991, 0.238, 0.3472], ["Ga", 0.7445, 0.0056, 0.3475], ["Ga", 0.5131, 0.7515, 0.3477], ["Ga", 0.7375, 0.4972, 0.3471], ["As", 0.125, 0.125, 0.3034], ["Sb", 0.375, 0.375, 0.3034], ["As", 0.125, 0.625, 0.3034], ["Sb", 0.375, 0.875, 0.3034], ["As", 0.625, 0.125, 0.3034], ["Sb", 0.875, 0.375, 0.3034], ["As", 0.625, 0.625, 0.3034], ["Sb", 0.875, 0.875, 0.3034], ["Ga", 0.0087, 0.0, 0.2601], ["Ga", 0.2413, 0.25, 0.2601], ["Ga", 0.0087, 0.5, 0.2601], ["Ga", 0.2413, 0.75, 0.2601], ["Ga", 0.5087, 0.0, 0.2601], ["Ga", 0.7413, 0.25, 0.2601], ["Ga", 0.5087, 0.5, 0.2601], ["Ga", 0.7413, 0.75, 0.2601], ["As", 0.125, 0.375, 0.2167], ["Sb", 0.375, 0.125, 0.2167], ["As", 0.125, 0.875, 0.2167], ["Sb", 0.375, 0.625, 0.2167], ["As", 0.625, 0.375, 0.2167], ["Sb", 0.875, 0.125, 0.2167], ["As", 0.625, 0.875, 0.2167], ["Sb", 0.875, 0.625, 0.2167], ["Ga", 0.0087, 0.25, 0.1734], ["Ga", 0.2413, 0.0, 0.1734], ["Ga", 0.0087, 0.75, 0.1734], ["Ga", 0.2413, 0.5, 0.1734], ["Ga", 0.5087, 0.25, 0.1734], ["Ga", 0.7413, 0.0, 0.1734], ["Ga", 0.5087, 0.75, 0.1734], ["Ga", 0.7413, 0.5, 0.1734], ["As", 0.125, 0.125, 0.13], ["Sb", 0.375, 0.375, 0.13], ["As", 0.125, 0.625, 0.13], ["Sb", 0.375, 0.875, 0.13], ["As", 0.625, 0.125, 0.13], ["Sb", 0.875, 0.375, 0.13], ["As", 0.625, 0.625, 0.13], ["Sb", 0.875, 0.875, 0.13], ["Ga", 0.0104, 0.003, 0.0852], ["Ga", 0.2415, 0.25, 0.0865], ["Ga", 0.003, 0.5107, 0.0879], ["Ga", 0.2506, 0.7431, 0.0858], ["Ga", 0.5034, 0.0077, 0.0864], ["Ga", 0.7397, 0.2529, 0.0879], ["Ga", 0.5115, 0.5025, 0.0851], ["Ga", 0.7395, 0.7552, 0.0857], ["As", 0.127, 0.3911, 0.0476], ["Sb", 0.3782, 0.1349, 0.0391], ["As", 0.1481, 0.8829, 0.0431], ["Sb", 0.3873, 0.6288, 0.0376], ["As", 0.6477, 0.3911, 0.0432], ["Sb", 0.8709, 0.1351, 0.0421], ["As", 0.6289, 0.8947, 0.0428], ["Sb", 0.8863, 0.6463, 0.041], ["Ga", 0.9889, 0.2968, 0.0059], ["Ga", 0.2895, 0.9677, 0.9937], ["Ga", 0.0488, 0.7543, 0.9993], ["Ga", 0.2206, 0.5233, 0.0003], ["Ga", 0.5338, 0.2658, 0.0035], ["Ga", 0.7101, 0.043, 0.9955], ["Ga", 0.5112, 0.7865, 0.9983], ["Ga", 0.7961, 0.4933, 0.9961], ["O", 0.8186, 0.2262, 0.6518], ["O", 0.3984, 0.595, 0.9116], ["O", 0.6509, 0.5604, 0.864], ["La", 0.678, 0.3325, 0.7338], ["La", 0.4675, 0.5135, 0.6776], ["O", 0.8386, 0.5559, 0.5267], ["Mg", 0.7074, 0.886, 0.602], ["O", 0.201, 0.7501, 0.6186], ["O", 0.3069, 0.0158, 0.7263], ["La", 0.9693, 0.1405, 0.6086], ["O", 0.1336, 0.5867, 0.4535], ["O", 0.436, 0.6915, 0.5303], ["O", 0.5379, 0.6168, 0.6267], ["O", 0.9248, 0.492, 0.8506], ["O", 0.6422, 0.726, 0.7917], ["O", 0.2877, 0.5036, 0.6574], ["O", 0.5454, 0.8841, 0.6019], ["La", 0.5526, 0.9045, 0.7892], ["La", 0.7703, 0.0398, 0.6807], ["Mg", 0.2893, 0.6697, 0.7648], ["La", 0.5236, 0.5643, 0.8079], ["La", 0.2089, 0.3125, 0.6495], ["O", 0.7183, 0.3064, 0.4838], ["O", 0.1467, 0.5836, 0.8863], ["O", 0.1093, 0.8128, 0.8153], ["O", 0.1271, 0.332, 0.8923], ["La", 0.2788, 0.5543, 0.5033], ["O", 0.9321, 0.7106, 0.8899], ["Mg", 0.358, 0.8418, 0.5128], ["La", 0.2502, 0.2595, 0.9507], ["La", 0.144, 0.619, 0.6838], ["La", 0.8321, 0.0972, 0.7823], ["O", 0.0388, 0.0514, 0.7716], ["Mg", 0.157, 0.8716, 0.5802], ["O", 0.0492, 0.421, 0.6992], ["La", 0.7432, 0.0437, 0.8843], ["La", 0.9218, 0.7923, 0.6371], ["O", 0.1878, 0.0218, 0.8569], ["O", 0.4323, 0.3896, 0.8306], ["Mg", 0.2382, 0.6487, 0.927], ["Mg", 0.3732, 0.8558, 0.7184], ["O", 0.9756, 0.0249, 0.8967], ["O", 0.0107, 0.2237, 0.5402], ["La", 0.3132, 0.3872, 0.77], ["La", 0.0684, 0.1848, 0.8517], ["La", 0.4402, 0.0543, 0.5942], ["O", 0.481, 0.2595, 0.7626], ["La", 0.6623, 0.5639, 0.5752], ["O", 0.7843, 0.4303, 0.5983], ["O", 0.7761, 0.4978, 0.7086], ["O", 0.7586, 0.5572, 0.9484], ["O", 0.7248, 0.7088, 0.4741], ["La", 0.5337, 0.7161, 0.4707], ["O", 0.2866, 0.5648, 0.8158], ["O", 0.6667, 0.0617, 0.8182], ["La", 0.4402, 0.1568, 0.7041], ["La", 0.796, 0.7724, 0.9383], ["O", 0.5938, 0.1258, 0.4602], ["O", 0.3759, 0.8133, 0.779], ["O", 0.5472, 0.3353, 0.6761], ["La", 0.1888, 0.1098, 0.5294], ["Mg", 0.5527, 0.9001, 0.6636], ["O", 0.8663, 0.1929, 0.845], ["O", 0.4003, 0.8736, 0.9719], ["O", 0.9293, 0.6996, 0.7021], ["O", 0.5846, 0.0699, 0.6577], ["O", 0.6296, 0.3124, 0.8877], ["O", 0.4715, 0.9053, 0.4779], ["O", 0.8175, 0.9086, 0.7446], ["La", 0.3567, 0.0106, 0.8933], ["La", 0.9314, 0.5012, 0.7499], ["O", 0.5503, 0.0741, 0.8937], ["O", 0.5639, 0.3975, 0.5665], ["O", 0.912, 0.4037, 0.9772], ["O", 0.7717, 0.7533, 0.5766], ["O", 0.885, 0.2985, 0.7599], ["La", 0.7693, 0.3723, 0.8445], ["O", 0.0359, 0.3387, 0.6118], ["O", 0.0518, 0.0604, 0.4775], ["La", 0.5295, 0.2628, 0.5188], ["O", 0.0636, 0.2197, 0.9671], ["O", 0.8404, 0.9848, 0.614], ["O", 0.7222, 0.8393, 0.6622], ["O", 0.2194, 0.0375, 0.9514], ["O", 0.27, 0.2843, 0.7138], ["Mg", 0.537, 0.2166, 0.9232], ["O", 0.4177, 0.5592, 0.7439], ["La", 0.2961, 0.4454, 0.8749], ["O", 0.5751, 0.7312, 0.952], ["O", 0.1801, 0.2603, 0.4814], ["Mg", 0.0155, 0.2303, 0.4811], ["La", 0.5075, 0.2011, 0.8307], ["La", 0.8827, 0.7531, 0.5237], ["La", 0.5782, 0.505, 0.9242], ["La", 0.9791, 0.4158, 0.5512], ["O", 0.3712, 0.3866, 0.4603], ["O", 0.894, 0.8637, 0.459], ["O", 0.2316, 0.4562, 0.9518], ["O", 0.3332, 0.1496, 0.6441], ["O", 0.1394, 0.6448, 0.9761], ["O", 0.0893, 0.1592, 0.6699], ["O", 0.6168, 0.1545, 0.9757], ["O", 0.1459, 0.5349, 0.5485], ["La", 0.0078, 0.8365, 0.7452], ["La", 0.1983, 0.9856, 0.6657], ["O", 0.2199, 0.7747, 0.7198], ["O", 0.364, 0.215, 0.8974], ["O", 0.7868, 0.9789, 0.9541], ["O", 0.5499, 0.8688, 0.7218], ["O", 0.963, 0.3946, 0.4719], ["La", 0.9007, 0.4322, 0.6527], ["La", 0.0742, 0.2252, 0.7364], ["O", 0.0026, 0.5967, 0.6289], ["O", 0.7035, 0.1419, 0.7342], ["O", 0.6698, 0.4378, 0.7912], ["O", 0.4772, 0.3368, 0.9593], ["O", 0.0268, 0.7795, 0.5662], ["La", 0.9987, 0.0346, 0.961], ["La", 0.0877, 0.6186, 0.8218], ["La", 0.6493, 0.2753, 0.6178], ["O", 0.1619, 0.2832, 0.7976], ["O", 0.4099, 0.028, 0.8225], ["La", 0.003, 0.4881, 0.9149], ["O", 0.1312, 0.5821, 0.7551], ["O", 0.2709, 0.7432, 0.4799], ["O", 0.3852, 0.8779, 0.6592], ["O", 0.3043, 0.913, 0.5584], ["La", 0.7325, 0.7414, 0.7243], ["O", 0.993, 0.8347, 0.9574], ["La", 0.2409, 0.963, 0.7921], ["La", 0.0861, 0.8566, 0.8844], ["Mg", 0.1054, 0.6461, 0.5882], ["O", 0.5924, 0.1557, 0.5699], ["La", 0.7922, 0.6893, 0.8404], ["O", 0.9043, 0.6758, 0.7843], ["La", 0.4008, 0.7508, 0.604], ["Mg", 0.4299, 0.7567, 0.9242], ["O", 0.5648, 0.5194, 0.4727], ["O", 0.7376, 0.8494, 0.8796], ["La", 0.7679, 0.4861, 0.4699], ["O", 0.1253, 0.0275, 0.5947], ["O", 0.0175, 0.9123, 0.6792], ["O", 0.2775, 0.8068, 0.905], ["O", 0.3654, 0.1688, 0.5418]]}, "structure_after_r2scan": {"lattice_angstrom": [[11.814, 0.0, 0.0], [0.0, 11.814, 0.0], [0.0, 0.0, 34.065]], "sites_fractional": [["Ga", 0.9815, 0.9689, 0.4384], ["Ga", 0.2584, 0.2789, 0.4383], ["Ga", 0.0264, 0.4757, 0.4313], ["Ga", 0.2012, 0.7124, 0.4308], ["Ga", 0.5108, 0.994, 0.4381], ["Ga", 0.6986, 0.2112, 0.4385], ["Ga", 0.4777, 0.452, 0.4302], ["Ga", 0.7809, 0.7783, 0.4288], ["As", 0.1349, 0.3644, 0.3855], ["Sb", 0.3638, 0.1155, 0.397], ["As", 0.1125, 0.8645, 0.3917], ["Sb", 0.3735, 0.6199, 0.3902], ["As", 0.6162, 0.3551, 0.3881], ["Sb", 0.8675, 0.1211, 0.3958], ["As", 0.6295, 0.8766, 0.3903], ["Sb", 0.8804, 0.6124, 0.3899], ["Ga", 0.0037, 0.2429, 0.3478], ["Ga", 0.2358, 0.9956, 0.3492], ["Ga", 0.006, 0.7443, 0.3458], ["Ga", 0.2401, 0.4992, 0.3449], ["Ga", 0.4947, 0.2339, 0.3472], ["Ga", 0.7418, 0.0036, 0.3469], ["Ga", 0.5108, 0.7488, 0.3474], ["Ga", 0.7339, 0.4942, 0.3473], ["As", 0.125, 0.125, 0.3034], ["Sb", 0.375, 0.375, 0.3034], ["As", 0.125, 0.625, 0.3034], ["Sb", 0.375, 0.875, 0.3034], ["As", 0.625, 0.125, 0.3034], ["Sb", 0.875, 0.375, 0.3034], ["As", 0.625, 0.625, 0.3034], ["Sb", 0.875, 0.875, 0.3034], ["Ga", 0.0087, 0.0, 0.2601], ["Ga", 0.2413, 0.25, 0.2601], ["Ga", 0.0087, 0.5, 0.2601], ["Ga", 0.2413, 0.75, 0.2601], ["Ga", 0.5087, 0.0, 0.2601], ["Ga", 0.7413, 0.25, 0.2601], ["Ga", 0.5087, 0.5, 0.2601], ["Ga", 0.7413, 0.75, 0.2601], ["As", 0.125, 0.375, 0.2167], ["Sb", 0.375, 0.125, 0.2167], ["As", 0.125, 0.875, 0.2167], ["Sb", 0.375, 0.625, 0.2167], ["As", 0.625, 0.375, 0.2167], ["Sb", 0.875, 0.125, 0.2167], ["As", 0.625, 0.875, 0.2167], ["Sb", 0.875, 0.625, 0.2167], ["Ga", 0.0087, 0.25, 0.1734], ["Ga", 0.2413, 0.0, 0.1734], ["Ga", 0.0087, 0.75, 0.1734], ["Ga", 0.2413, 0.5, 0.1734], ["Ga", 0.5087, 0.25, 0.1734], ["Ga", 0.7413, 0.0, 0.1734], ["Ga", 0.5087, 0.75, 0.1734], ["Ga", 0.7413, 0.5, 0.1734], ["As", 0.125, 0.125, 0.13], ["Sb", 0.375, 0.375, 0.13], ["As", 0.125, 0.625, 0.13], ["Sb", 0.375, 0.875, 0.13], ["As", 0.625, 0.125, 0.13], ["Sb", 0.875, 0.375, 0.13], ["As", 0.625, 0.625, 0.13], ["Sb", 0.875, 0.875, 0.13], ["Ga", 0.0099, 0.0021, 0.0852], ["Ga", 0.241, 0.2484, 0.0863], ["Ga", 0.0039, 0.5087, 0.0879], ["Ga", 0.2491, 0.7433, 0.0858], ["Ga", 0.5035, 0.0072, 0.0866], ["Ga", 0.7382, 0.253, 0.0881], ["Ga", 0.5107, 0.5026, 0.085], ["Ga", 0.7396, 0.754, 0.0857], ["As", 0.1219, 0.3839, 0.0474], ["Sb", 0.3752, 0.13, 0.0394], ["As", 0.1428, 0.8801, 0.0434], ["Sb", 0.3823, 0.6252, 0.0381], ["As", 0.6424, 0.387, 0.0432], ["Sb", 0.8661, 0.1307, 0.0432], ["As", 0.6267, 0.8911, 0.0439], ["Sb", 0.8828, 0.6396, 0.0412], ["Ga", 0.981, 0.2897, 0.0056], ["Ga", 0.2838, 0.9632, 0.9942], ["Ga", 0.0439, 0.7471, 0.0001], ["Ga", 0.2166, 0.5147, 0.001], ["Ga", 0.529, 0.2595, 0.0032], ["Ga", 0.7057, 0.0364, 0.9962], ["Ga", 0.5057, 0.7839, 0.9999], ["Ga", 0.7883, 0.4851, 0.997], ["O", 0.7955, 0.2125, 0.6517], ["O", 0.3948, 0.5856, 0.9115], ["O", 0.6418, 0.5406, 0.8625], ["La", 0.6589, 0.3105, 0.7323], ["La", 0.4448, 0.4937, 0.6765], ["O", 0.8233, 0.545, 0.5251], ["Mg", 0.6866, 0.8704, 0.601], ["O", 0.1818, 0.7436, 0.6166], ["O", 0.2831, 0.9976, 0.7251], ["La", 0.9464, 0.1258, 0.6071], ["O", 0.1279, 0.5811, 0.4508], ["O", 0.4216, 0.6822, 0.5307], ["O", 0.5164, 0.6004, 0.626], ["O", 0.9124, 0.477, 0.8483], ["O", 0.627, 0.7034, 0.7906], ["O", 0.2646, 0.4879, 0.6557], ["O", 0.5246, 0.8681, 0.6], ["La", 0.5374, 0.8857, 0.7876], ["La", 0.7484, 0.0215, 0.6797], ["Mg", 0.279, 0.6501, 0.7634], ["La", 0.5079, 0.5408, 0.8071], ["La", 0.1865, 0.2953, 0.6481], ["O", 0.7098, 0.2976, 0.4828], ["O", 0.134, 0.5814, 0.8866], ["O", 0.0939, 0.7965, 0.816], ["O", 0.118, 0.3223, 0.892], ["La", 0.2658, 0.5435, 0.5032], ["O", 0.9137, 0.6812, 0.8941], ["Mg", 0.3465, 0.8363, 0.5118], ["La", 0.2371, 0.2517, 0.9502], ["La", 0.1226, 0.6004, 0.6838], ["La", 0.8156, 0.0772, 0.7817], ["O", 0.0175, 0.0275, 0.7684], ["Mg", 0.1375, 0.8617, 0.5772], ["O", 0.0256, 0.4034, 0.6988], ["La", 0.7287, 0.0303, 0.8843], ["La", 0.9026, 0.7754, 0.6357], ["O", 0.1747, 0.005, 0.8571], ["O", 0.4084, 0.3672, 0.83], ["Mg", 0.232, 0.6337, 0.9283], ["Mg", 0.3534, 0.8388, 0.7175], ["O", 0.9677, 0.0068, 0.8976], ["O", 0.9936, 0.2171, 0.5379], ["La", 0.2911, 0.3679, 0.7692], ["La", 0.0563, 0.1705, 0.8527], ["La", 0.4241, 0.0408, 0.5929], ["O", 0.4566, 0.2377, 0.7608], ["La", 0.6407, 0.55, 0.5736], ["O", 0.7633, 0.4172, 0.5973], ["O", 0.7574, 0.4813, 0.7108], ["O", 0.7464, 0.5468, 0.9497], ["O", 0.7144, 0.7008, 0.4707], ["La", 0.5223, 0.7076, 0.4723], ["O", 0.2776, 0.5514, 0.8156], ["O", 0.6526, 0.0427, 0.8185], ["La", 0.4183, 0.137, 0.7025], ["La", 0.7833, 0.7619, 0.9392], ["O", 0.5896, 0.1154, 0.4574], ["O", 0.3595, 0.7969, 0.7779], ["O", 0.528, 0.3175, 0.6749], ["La", 0.1737, 0.1028, 0.529], ["Mg", 0.5327, 0.8823, 0.6626], ["O", 0.854, 0.1707, 0.8457], ["O", 0.3945, 0.8686, 0.9736], ["O", 0.9102, 0.6809, 0.7006], ["O", 0.5636, 0.0523, 0.6557], ["O", 0.6203, 0.2933, 0.8868], ["O", 0.463, 0.898, 0.4767], ["O", 0.7991, 0.8898, 0.7434], ["La", 0.3455, 0.9987, 0.8933], ["La", 0.9146, 0.4797, 0.7511], ["O", 0.5378, 0.0556, 0.8956], ["O", 0.5432, 0.3831, 0.5643], ["O", 0.9035, 0.3965, 0.9774], ["O", 0.7488, 0.7389, 0.5745], ["O", 0.8641, 0.2789, 0.7614], ["La", 0.759, 0.3507, 0.8433], ["O", 0.0132, 0.324, 0.6113], ["O", 0.046, 0.057, 0.475], ["La", 0.5159, 0.2487, 0.517], ["O", 0.0529, 0.2086, 0.9677], ["O", 0.8198, 0.9691, 0.6127], ["O", 0.7015, 0.8205, 0.6607], ["O", 0.2122, 0.0311, 0.9525], ["O", 0.2473, 0.2671, 0.7125], ["Mg", 0.5238, 0.2024, 0.9226], ["O", 0.4047, 0.539, 0.7429], ["La", 0.2821, 0.4355, 0.8747], ["O", 0.5693, 0.7276, 0.9541], ["O", 0.1693, 0.2609, 0.4805], ["Mg", 0.0055, 0.2272, 0.4793], ["La", 0.4949, 0.1873, 0.8278], ["La", 0.8636, 0.7426, 0.5229], ["La", 0.5696, 0.4886, 0.9234], ["La", 0.9629, 0.4055, 0.5517], ["O", 0.3655, 0.3801, 0.4591], ["O", 0.8841, 0.8601, 0.4582], ["O", 0.2294, 0.4523, 0.9521], ["O", 0.3123, 0.1343, 0.6417], ["O", 0.1371, 0.6382, 0.9786], ["O", 0.0662, 0.1413, 0.6683], ["O", 0.6112, 0.1466, 0.9768], ["O", 0.1334, 0.5235, 0.5475], ["La", 0.9896, 0.8225, 0.744], ["La", 0.1787, 0.9676, 0.6631], ["O", 0.2033, 0.7517, 0.7194], ["O", 0.3527, 0.2007, 0.8992], ["O", 0.7793, 0.97, 0.955], ["O", 0.53, 0.8545, 0.7207], ["O", 0.952, 0.3892, 0.4684], ["La", 0.8782, 0.4185, 0.6525], ["La", 0.0557, 0.2032, 0.7349], ["O", 0.984, 0.5802, 0.6264], ["O", 0.6836, 0.1201, 0.7339], ["O", 0.6384, 0.3953, 0.7932], ["O", 0.4732, 0.3281, 0.9589], ["O", 0.0087, 0.7664, 0.5641], ["La", 0.9896, 0.0224, 0.9609], ["La", 0.0778, 0.6027, 0.8198], ["La", 0.6296, 0.2615, 0.6163], ["O", 0.1425, 0.2577, 0.796], ["O", 0.3973, 0.0112, 0.8218], ["La", 0.9809, 0.4919, 0.9131], ["O", 0.1227, 0.5536, 0.755], ["O", 0.264, 0.735, 0.4786], ["O", 0.3659, 0.8627, 0.6583], ["O", 0.2848, 0.9073, 0.5561], ["La", 0.7163, 0.7199, 0.7229], ["O", 0.9874, 0.822, 0.9574], ["La", 0.2264, 0.9462, 0.792], ["La", 0.0776, 0.8384, 0.8851], ["Mg", 0.0892, 0.6343, 0.5872], ["O", 0.5779, 0.141, 0.5676], ["La", 0.7788, 0.6731, 0.8399], ["O", 0.8926, 0.6596, 0.7839], ["La", 0.3806, 0.7354, 0.6036], ["Mg", 0.4226, 0.7464, 0.9265], ["O", 0.5564, 0.5129, 0.4722], ["O", 0.7313, 0.8338, 0.8796], ["La", 0.7587, 0.4773, 0.4681], ["O", 0.1029, 0.0166, 0.592], ["O", 0.0005, 0.892, 0.6772], ["O", 0.2693, 0.7951, 0.9075], ["O", 0.3511, 0.1579, 0.5395]]}, "definitions": "The barrier for holes is the channel's valence edge less the insulator's, and that for electrons is the insulator's conduction edge less the channel's. By our own rule, the glass's valence edge passes over one filled level for every 20 anions, which in oxides usually puts it 0.2 to 0.7 eV under the highest, and with nitrogen can put it further. Its conduction edge passes over up to as many empty levels that are spread over fewer than ten atoms.", "run_times": ["r²SCAN and HSE06 on the channel's crystal in our DFT code (8 atoms): 91 s on 16 vCPUs (AMD EPYC).", "melt, quench and vibrations of the glass with PET-MAD, 6 runs (96 atoms): 672 to 782 s each on 4 vCPUs (Intel Xeon).", "r²SCAN relaxation of the glass in our DFT code, 6 runs (96 atoms): 94 to 1,003 s each on 16 vCPUs (AMD EPYC).", "levels of the glass in our DFT code, once with HSE06 and twice with dielectric-dependent PBE0, 6 runs (96 atoms): 298 to 543 s each on 16 vCPUs (AMD EPYC, Intel Xeon).", "melt and quench of the insulator on the channel with PET-MAD, 10 runs (232 atoms): 856 to 1,447 s each on 16 vCPUs (AMD EPYC, Intel Xeon).", "r²SCAN relaxation of the stack in our DFT code, 10 runs (232 atoms): 321 to 669 s each on 16 vCPUs (Intel Xeon)."]}